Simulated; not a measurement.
{"formula": "BiTiTaO6", "space_group": "P-31c", "property": "elastic stiffness", "method": {"name": "r²SCAN, from the stresses under strains of about 1% with the atoms relaxed, at 0 K", "program": "dft", "known_error": "In our tests of r²SCAN on semiconductors and insulators without moments, the bulk modulus was typically 6% from the measured one (167 crystals), and the shear modulus 4%, mostly too high (57)."}, "notes": ["The constants are the independent ones, in Voigt's notation, with x along a and y in the plane of a and b.", "The first three moduli are a polycrystal's, as Hill's means of Reuss's and Voigt's bounds, and they give the sound speeds and the Debye temperature. The hydrostatic bulk modulus is a single crystal's, in the limit of zero pressure. The minimum conductivity is Cahill's estimate of what vibrations alone would carry in the same solid fully disordered, at high temperature, and isn't the crystal's.", "An elastically stable crystal can still have unstable vibrations.", "The values leave out spin–orbit coupling.", "The remaining notes are on the crystal's structure and ground state.", "With spin–orbit coupling a gap in r²SCAN is usually too narrow, so it needn't be nearer the real one than the gap without."], "structure": {"cell": {"a": 5.217, "c": 9.897}, "sites": [["Bi", "2b", 0, 0, 0], ["Ti", "2c", "1/3", "2/3", 0.25], ["Ta", "2d", "2/3", "1/3", 0.25], ["O", "12i", 0.0032, 0.3707, 0.1413]], "relaxed_in": "r²SCAN", "starting_structure": "a calculated one from the Alexandria database"}, "values": {"bulk_modulus_GPa": 155, "shear_modulus_GPa": 72.1, "young_modulus_GPa": 187, "poisson_ratio": 0.3, "elastically_stable": true, "elastic_constants_GPa": {"C11": 305, "C12": 138, "C13": 101, "C33": 175, "C44": 74.5, "C15": 24.5}, "density_g_per_cm3": 7.6, "hydrostatic_bulk_modulus_GPa": 147, "bulk_modulus_bounds_GPa": [147, 163], "shear_modulus_bounds_GPa": [68.1, 76.0], "universal_anisotropy_index": 0.69, "bulk_over_shear_modulus": 2.15, "young_moduli_along_x_y_z_GPa": [206, 206, 129], "linear_compressibilities_along_x_y_z_per_TPa": [1.29, 1.29, 4.21], "longitudinal_sound_speed_km_per_s": 5.75, "transverse_sound_speed_km_per_s": 3.08, "mean_sound_speed_km_per_s": 3.44, "debye_temperature_K": 436, "minimum_lattice_thermal_conductivity_W_per_m_K": 1.2}, "ground_state": {"method": "r²SCAN", "program": "dft", "energy_above_hull_meV_per_atom": 21, "magnetic_order": "none"}, "notes_on_the_results": {"notes": ["The remaining notes are on the crystal's structure and ground state.", "Without spin–orbit coupling, a wide gap in r²SCAN of an oxide of Bi is typically within about 10% of the measured edge of absorption."]}, "run_times": {"this_property": ["r²SCAN relaxation in a fixed cell for the elastic constants, 5 runs (18 atoms, 108 k-points): from 7 s (1 step) to 20 s (6 steps) on 16 vCPUs (AMD EPYC), summing to 75 s."]}}